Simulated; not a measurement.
{"formula": "BaW16O42(P2O7)2", "space_group": "C2/m", "property": "Bader charges", "method": {"name": "r²SCAN+U (U = 3 eV on W), with Bader's analysis of the density", "program": "our DFT code", "known_error": "In our tests on over 100 crystals, our DFT code's and VASP's mean charges of an element differed by 0.01 e in the median, and by about 0.3 e at most, in perchlorates, where our DFT code's match a calculation with all the electrons."}, "notes": ["Sites are numbered by element in the order of the structure's list, and are given only where an element's atoms differ by 0.05 e or more.", "A Bader charge is not an oxidation state: in a salt it's usually smaller, and in an alloy it also counts how the atoms share the space.", "Our own script averages the atoms' charges, and gives any maximum of the density on a bond between two like atoms of a non-metal or metalloid to those atoms.", "Electrons between the atoms, as in an electride, count as an atom's unless the density has a maximum there.", "The values leave out spin–orbit coupling."], "caution": "The crystal's structure or ground state is in some doubt; see the notes after the results.", "values": {"mean_charges_e": {"Ba": 1.73, "W": 3.15, "P": 3.92, "O": -1.21}, "charges_of_unlike_sites_e": {"W1": 3.21, "W2": 3.12, "W3": 3.1, "W4": 3.18, "O1": -1.1, "O2": -1.14, "O3": -1.14, "O4": -1.13, "O5": -1.12, "O6": -1.62, "O7": -1.14, "O8": -1.15, "O9": -1.12, "O10": -1.11, "O11": -1.1, "O12": -1.1, "O13": -1.06, "O14": -1.53, "O15": -1.08, "O16": -1.07, "O17": -1.53, "O18": -1.52, "O19": -1.08}, "mean_basin_volumes_Å3": {"Ba": 25.3, "W": 9.1, "P": 2.8, "O": 14.9}}, "structure": {"cell": {"a": 17.152, "b": 7.515, "c": 17.955, "beta": 114.68}, "sites": [["Ba", "2a", 0, 0, 0], ["W", "8j", 0.1032, 0.2535, 0.8566], ["W", "8j", 0.1129, 0.2492, 0.6499], ["W", "8j", 0.1293, 0.2491, 0.4494], ["W", "8j", 0.1423, 0.2507, 0.2436], ["P", "8j", 0.1698, 0.2982, 0.0642], ["O", "4f", 0.25, 0.25, 0.5], ["O", "4i", 0.1001, 0, 0.8569], ["O", "4i", 0.1223, 0, 0.2335], ["O", "4i", 0.1254, 0, 0.6677], ["O", "4i", 0.1288, 0, 0.437], ["O", "4i", 0.358, 0, 0.9417], ["O", "4i", 0.3597, 0, 0.7778], ["O", "4i", 0.373, 0, 0.1162], ["O", "4i", 0.375, 0, 0.5477], ["O", "4i", 0.3829, 0, 0.353], ["O", "8j", 0.0043, 0.2431, 0.3972], ["O", "8j", 0.0102, 0.2709, 0.1766], ["O", "8j", 0.108, 0.2714, 0.76], ["O", "8j", 0.1168, 0.2205, 0.9791], ["O", "8j", 0.1244, 0.2296, 0.552], ["O", "8j", 0.1309, 0.2712, 0.3377], ["O", "8j", 0.1365, 0.2123, 0.1217], ["O", "8j", 0.2357, 0.2147, 0.9112], ["O", "8j", 0.243, 0.2632, 0.7133]], "relaxed_in": "r²SCAN+U (U = 3 eV on W)", "starting_structure": "a measured one from the Crystallography Open Database"}, "ground_state": {"method": "r²SCAN+U", "program": "our DFT code", "energy_above_hull_meV_per_atom": 5, "magnetic_order": "none"}, "notes_on_the_results": {"notes": ["The basins leave out 3% of the cell, where the density is under 0.001 electrons per bohr³.", "The remaining notes are on the crystal's structure and ground state.", "The ground state's Fermi level lies about 0.7 eV above a gap of about 1.6 eV, with 6 electrons between them for every 77 atoms.", "The crystal comes out as a metal with its U, which suits insulators: a U favours moments, and an order of charges or orbitals that would open a gap can be missed."]}, "run_times": {"this_property": ["Our DFT code, r²SCAN+U single point with Bader charges (77 atoms, 108 k-points): 6.2 min on 16 vCPUs (AMD EPYC)."]}}